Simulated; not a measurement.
{"formula": "Pb2OsO6", "space_group": "P2_1/c", "property": "relaxed structure and formation energy", "method": {"name": "r²SCAN", "program": "dft", "known_error": "On oxides and halides in our tests, it missed measured formation enthalpies by 0.07 eV per atom and volumes by 1% on average. Its competing phases and elements may have used any of our builds. Put on one zero, their energies agreed within 0.13 meV per atom in nine of ten, but about one magnetic run in fifty ended in another state."}, "notes": ["The hull is built from a list of measured and predicted phases of these elements, in the same method. Most of those were relaxed by a learned potential and then loosely by DFT, which in a few left the potential's cell as it was.", "In our tests the cohesive energies of 22 transition metals missed by 0.4 eV per atom on average, and a compound carries its elements' errors in proportion.", "Without spin–orbit coupling, which lowers free atoms of Tl, Pb, Bi and Po, the cohesive energy is too high.", "A label such as O1 counts that element's sites, in the structure's order.", "The formation energy is relative to fcc Pb, hcp Os and O₂ molecules.", "Our list of phases has no other structure of this formula, so none was compared."], "caution": "Some of these results are doubtful; see the notes after them.", "structure": {"cell": {"a": 5.744, "b": 5.855, "c": 9.589, "beta": 119.63}, "sites": [["Pb", "4e", 0.3119, 0.0723, 0.7749], ["Os", "2a", 0, 0, 0], ["O", "4e", 0.0303, 0.0946, 0.1937], ["O", "4e", 0.224, 0.7449, 0.6015], ["O", "4e", 0.3078, 0.1737, 0.0459]], "relaxed_in": "r²SCAN", "before_relaxation": {"source": "a calculated one from the Alexandria database", "space_group": "P2_1/c", "cell": {"a": 5.831, "b": 5.875, "c": 9.935, "beta": 120}, "sites": [["Pb", "4e", 0.3114, 0.0674, 0.7768], ["Os", "2a", 0, 0, 0], ["O", "4e", 0.0189, 0.1057, 0.1849], ["O", "4e", 0.2296, 0.7418, 0.6092], ["O", "4e", 0.3058, 0.1776, 0.0464]]}}, "values": {"formation_energy_eV_per_atom": -1.128, "energy_above_hull_meV_per_atom": 9, "cohesive_energy_eV_per_atom": 4.55, "band_gap_eV": 0.0, "states_at_fermi_level_per_eV_per_atom": 0.008, "unenhanced_sommerfeld_coefficient_mJ_per_K2_per_mol_of_atoms": 0.018, "density_g_per_cm3": 8.3, "volume_Å3_per_atom": 15.57, "magnetic_order": "none", "formation_energy_with_spin_orbit_eV_per_atom": -1.055, "band_gap_with_spin_orbit_eV": 0.0, "states_at_fermi_level_with_spin_orbit_per_eV_per_atom": 0.014, "dimensions_of_bonding": 3, "is_polar": false, "nearest_neighbours_Å": {"Os–O": 1.85, "Pb–O": 2.34}, "neighbours": {"Pb": "7 O at 2.34 to 2.68 Å", "Os": "6 O (2 at 1.85, 2 at 1.86 and 2 at 1.89 Å) [OsO₆ octahedron]", "O1": "1 Os at 1.86 Å and 2 Pb at 2.34 and 2.40 Å", "O2": "1 Os at 1.85 Å and 2 Pb at 2.42 and 2.53 Å", "O3": "1 Os at 1.89 Å and 3 Pb (1 at 2.47, 1 at 2.64 and 1 at 2.68 Å)"}, "shortest_distances_of_other_pairs_Å": {"Pb–Os": 3.43, "Pb–Pb": 3.81}, "lowest_mixture_of_other_formulas": [{"formula": "Pb3O4", "space_group": "P4_2/mbc", "share_of_atoms": 0.389, "formation_energy_eV_per_atom": -1.166, "structure_is_from": "the Materials Project"}, {"formula": "PbOsO4", "space_group": "P2_1/c", "share_of_atoms": 0.333, "formation_energy_eV_per_atom": -1.198, "structure_is_by_analogy": true}, {"formula": "OsO4", "space_group": "C2/c", "share_of_atoms": 0.278, "formation_energy_eV_per_atom": -1.023, "structure_is_from": "the Materials Project"}], "energy_above_that_mixture_meV_per_atom": 9}, "notes_on_the_results": {"notes": ["DFT reaches this structure both by itself and after a learned potential has taken the relaxation's first steps. No distortion of lower symmetry was looked for, except any that an order of spins or orbitals brings, so the crystal may be unstable against one.", "The values with spin–orbit coupling rest on a further run, with no atom moved. All the others leave it out. In our tests on four compounds of Pb, formation energies lay 0.12 eV per atom below measured enthalpies on average without the coupling, and 0.03 below with it. The coupling's change in the states at the Fermi level is only rough, above all near a band's edge, since its tetrahedra aren't corrected for the bands' curvature. The states vary steeply with energy near the Fermi level, so their average can be far from the density at that level itself.", "The states at the Fermi level are averaged over about 0.1 eV. The mesh of k-points doesn't resolve so few, so they and the Sommerfeld coefficient are only rough.", "Through its 7 O, Pb shares edges with 3 Pb and 3 Os, and corners with 4 Pb and 1 Os. Through its 6 O, Os shares edges with 6 Pb, and corners with 2 Pb.", "No lower state came from starting with parallel spins.", "Any gap is under 0.05 eV, as the valence and conduction bands touch or nearly do. They are at most 0.04 eV apart.", "With spin–orbit coupling any gap is at most 0.03 eV.", "Its bands, in r²SCAN, touch or overlap only slightly, and that functional can close a real gap."]}, "run_times": {"relaxation_and_ground_state": ["The learned potential PET-MAD, first guess at the structure, which DFT may not use (18 atoms): 13 s on 4 vCPUs (AMD EPYC).", "r²SCAN single point, 3 runs (18 atoms): from 17 s (36 k-points, spin-polarised) to 21 s (75 k-points, light settings) on 4 vCPUs (Intel Xeon), summing to 57 s.", "r²SCAN single point, 3 runs (18 atoms): from 8 s to 17 s (both of those: 75 k-points, spin-polarised, light settings) on 16 vCPUs (Intel Xeon), summing to 40 s.", "r²SCAN relaxation, 2 runs (18 atoms): 13 s (60 k-points, 5 steps) and 15 s (160 k-points, 7 steps) on 16 vCPUs.", "r²SCAN single point with band energies, 2 runs (18 atoms, 168 k-points): 20 s (bands at 28 k-points) and 46 s (bands at 241 k-points) on 16 vCPUs (Intel Xeon).", "r²SCAN single point with density of states (18 atoms, 75 k-points, 600-point k-mesh for the density of states): 19 s on 16 vCPUs (Intel Xeon).", "r²SCAN+SOC single point with density of states (18 atoms, 75 k-points, 600-point k-mesh for the density of states): 5.7 min on 16 vCPUs (Intel Xeon).", "r²SCAN+SOC single point with band energies (18 atoms, 75 k-points, bands at 10 k-points): 36 s on 16 vCPUs (Intel Xeon).", "Together these used 2.4 vCPU-hours."]}}